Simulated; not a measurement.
{"film": "hydrogenated amorphous silicon carbide (SiC:H) with 42% H", "guest": "V", "charge": "0", "method": "Plane-wave PAW DFT in our DFT code, at Γ, in fixed periodic cells with one added atom of the guest. Many starts were proposed by a learned potential, and r²SCAN found every structure here, with a cutoff of 330 eV, coarse grids and a held total spin. Energies are single points at those structures, with a free spin and the program's search for lower electronic states, in r²SCAN, r²SCAN+rVV10 and PBEsol at 570 eV, and in HSE06 and DD-PBE0 at 510 eV. (The cutoffs are smooth, and the program's warnings quote their upper ends, 10% higher.) Another method may prefer another site, spin or path than r²SCAN's. DD-PBE0 is PBE0 with 1/ε∞ of exact exchange, here 0.24. A full shell with a wide gap was tested for a magnetic state only in r²SCAN. There is no spin–orbit coupling, and no thermal or zero-point term. A cell's highest filled and lowest empty Kohn–Sham levels are given where they lie at the guest, shifted for its images, which can put them outside the gap.", "cells": "The film is modelled by 5 periodic cells, with no surface, which were chosen from 12 for a low energy and a wide gap. Each was built from chosen groups, with no dangling bond, by Wooten, Winer and Weaire's bond switching on our own rough springs, at a chosen 1.95 g/cm³, so its chemistry is assumed, and a deposited film has more defects. The learned potential PET-MAD-S 1.6 then relaxed each, with or without a brief anneal, and kept whichever of 70 or more local disturbances lowered it, and r²SCAN+rVV10 relaxed it to zero stress. This record uses 3 of them.", "check_against_measurements": "This film and charge haven't been checked. In the method's main check, which it missed, singly charged ions' barriers in SiO₂ and As₂Se₃ were about a quarter too low. Six looser comparisons were from 56% too low to 31% too high, and four disputed or doubtful measurements were missed by factors of 2 to 9.", "known_errors": "Cells' barriers scatter by a median 21% of their mean. A missed chain leaves a barrier too high, and a missed site too low. Searched twice as hard from another seed, 11 barriers under 2.8 eV moved by a mean of 7% (37% at worst). Higher ones are usually too high: 11 moved by a mean of 12% (39% at worst), mostly downwards. The RPA, at r²SCAN's structures, differed from 113 full shells' barriers by a mean of 4%, and VASP's r²SCAN from 14 barriers by 1%. In cells four times as large, 9 barriers at charge +1 moved by a mean of 1.4%, and 3 other saddles weren't found again. Real films have rarer and deeper traps, and other defects, than a few small cells do.", "film_alone": {"atoms_in_a_cell": {"Si": 40, "C": 44, "H": 60}, "density_g_per_cm3": 1.98, "r²SCAN_permittivity_at_Γ_as_a_median_of_three_cells": {"static": 5.76, "optical": 4.25}, "gap_at_Γ_eV": {"r²SCAN": 3.09, "r²SCAN+rVV10": 3.06, "PBEsol": 2.67, "HSE06": 3.7, "DD-PBE0": 4.37}}, "definitions": "A cell's barrier is the highest top on the lowest chain of hops found that takes the guest from its lowest site to a site at least 10 Å away, and counts from the lowest site. The search, in r²SCAN, pulled the guest from the low sites in many directions, ran elastic bands between some of them, converged the saddles that mattered, and relaxed to both sides of each. The other methods were run only at the first site and r²SCAN's one or two highest tops, so they can miss their own highest. It's that atom's own barrier, with no field and no other defect. The charge is the whole cell's, and the barrier has no correction for its images. The film's strain energy is that of its atoms as they stand, with the guest taken away, over the untouched film. Its lasting change compares the last site with the first, each emptied and relaxed. Two of the film's atoms count as bonded up to 0.33 Å over their covalent radii's sum, unless both are Si, Ge, B or P and they share two or more N, O or C neighbours. A bond is listed as broken or made only if their distance also changes by over 0.5 Å, and a metal's contacts with metals, Si or Ge aren't listed.", "this_charge's_mean_energy_over_the_stablest_at_mid-gap_eV": {"r²SCAN": 0.0, "HSE06": 0.0}, "mean_barrier_eV": {"r²SCAN": 3.05, "r²SCAN+rVV10": 3.01, "PBEsol": 2.91, "HSE06": 3.04, "DD-PBE0": 3.05}, "methods_spread_percent_of_r²SCAN's": 5, "methods_agree_on_the_cells'_order": false, "rates": {"about": "log₁₀ of the rate a second of such a move, from each method's mean barrier, with an assumed prefactor of 10¹³ a second, no field, and the film and the charge unchanged. An error of 0.2 eV is 1.5 powers of ten at 400 °C.", "100 °C": {"r²SCAN": -28.2, "r²SCAN+rVV10": -27.7, "PBEsol": -26.3, "HSE06": -28.1, "DD-PBE0": -28.2, "r²SCAN's_slowest_and_fastest_cells": [-32.3, -23.7]}, "400 °C": {"r²SCAN": -9.8, "r²SCAN+rVV10": -9.5, "PBEsol": -8.8, "HSE06": -9.8, "DD-PBE0": -9.8, "r²SCAN's_slowest_and_fastest_cells": [-12.1, -7.4]}}, "by_cell": {"cell 1": {"search": "9 paths that a learned potential proposed, 430 pulls (43 of them drawing together atoms of the film that had lost a bond) and 16 bands met 250 sites and 71 converged saddles, in 23,995 force calls, of which the last 7,623 gained little or nothing.", "barrier_eV": {"r²SCAN": 3.08, "r²SCAN+rVV10": 3.06, "PBEsol": 3.2, "HSE06": 2.93, "DD-PBE0": 2.94}, "r²SCAN": {"lowest_site": {"film's_bonds_changed": {"broken": {"Si–C": 2, "C–H": 1}, "made": {"Si–C": 1, "Si–H": 1}}, "neighbours_Å": "H 1.82, C 2.01, C 2.33, Si 2.42, Si 2.71", "cell's_moment_μB": 3.0, "guest's_Hirshfeld_moment_μB": 2.38, "highest_filled_level": {"over_the_film's_valence_edge_eV": 0.62, "share_on_the_guest": 0.52}, "lowest_empty_level": {"over_the_film's_valence_edge_eV": 2.17, "share_on_the_guest": 0.59}, "film's_strain_energy_eV": 2.1, "atoms_within_3.6_Å_of_the_guest_xyz": "H -0.77 -0.63 1.53; C 1.34 1.32 -0.72; C -1.27 1.36 -1.41; Si -1.94 -0.34 -1.41; H 1.67 -1.76 0.97; Si -2.23 -0.08 1.51; Si -0.11 -2.28 -1.47; Si 2.69 0.13 -0.45; Si 0.35 1.50 -2.33; C 2.42 -0.97 1.07; Si 1.12 2.63 0.61; H 0.49 -2.92 -0.27; H 2.21 -0.38 1.97; C -3.14 -0.70 -0.02; H 1.03 1.53 2.90; Si -1.81 3.01 -0.62; Si 1.53 -1.41 -2.90"}, "highest_top": {"distance_from_the_lowest_site_Å": 8.3, "film's_bonds_changed_since_then": {"broken": {"Si–C": 1, "Si–H": 1}, "made": {"Si–C": 2}}, "neighbours_Å": "H 1.64, H 1.81, H 1.94, H 2.13, H 2.15", "cell's_moment_μB": 3.0, "guest's_Hirshfeld_moment_μB": 2.67, "lowest_empty_level": {"over_the_film's_valence_edge_eV": 1.4, "share_on_the_guest": 0.75}, "film's_strain_energy_eV": 5.17, "atoms_within_3.6_Å_of_the_guest_xyz": "H 0.26 1.34 -0.91; H -1.36 -0.16 -1.19; H 1.86 -0.19 0.52; H -1.19 1.73 0.35; H -0.65 -1.50 1.40; C -1.73 -1.26 1.24; Si -2.39 -1.12 -0.54; H 1.14 0.71 -2.47; C -2.17 1.67 0.87; H 0.27 -0.73 -2.93; H 0.17 -2.84 -1.09; H 2.03 1.92 1.41; Si 3.14 0.38 -0.20; Si -2.31 0.31 2.16; C 1.21 -0.20 -3.06; H -1.87 1.36 -2.41; H -0.17 3.43 -0.48; H -2.19 -2.14 1.71; H 2.07 -2.87 -0.45; H -1.34 0.55 3.27"}, "hops": [{"top_eV": 2.65, "neighbours_at_the_top_Å": "H 1.68, H 1.68, H 1.83, H 1.99, Si 2.95", "next_site_eV": 1.22, "neighbours_there_Å": "H 1.74, H 1.90, C 2.13, H 2.21, C 2.52", "guest_moves_Å": 3.0, "film's_largest_move_Å": 2.1, "lesser_sites_passed": 3}, {"top_eV": 1.62, "neighbours_at_the_top_Å": "H 1.65, H 1.96, C 2.14, H 2.30, C 2.40", "next_site_eV": 1.31, "neighbours_there_Å": "H 1.65, C 2.17, H 2.30, H 2.33, C 2.45, C 2.70", "guest_moves_Å": 1.0, "film's_largest_move_Å": 3.3}, {"top_eV": 2.96, "neighbours_at_the_top_Å": "H 1.66, H 1.78, H 1.90, H 2.00, H 2.17", "next_site_eV": 2.01, "neighbours_there_Å": "H 1.68, H 1.81, H 1.85, H 1.89, H 2.41, Si 2.94", "guest_moves_Å": 5.4, "film's_largest_move_Å": 3.4, "lesser_sites_passed": 6}, {"top_eV": 2.77, "neighbours_at_the_top_Å": "H 1.68, H 1.83, H 1.96, H 1.99, H 2.00", "next_site_eV": 2.14, "neighbours_there_Å": "H 1.67, H 1.85, H 1.95, H 2.10, H 2.22, H 2.31, H 2.31", "guest_moves_Å": 1.0, "film's_largest_move_Å": 3.4}, {"top_eV": 3.08, "neighbours_at_the_top_Å": "H 1.64, H 1.81, H 1.94, H 2.13, H 2.15", "next_site_eV": 2.49, "neighbours_there_Å": "H 1.69, H 1.81, H 1.82, H 2.03, H 2.14, H 2.26", "guest_moves_Å": 4.8, "film's_largest_move_Å": 3.2, "lesser_sites_passed": 3}, {"top_eV": 2.78, "neighbours_at_the_top_Å": "H 1.68, H 1.77, H 1.83, H 2.26, H 2.36, H 2.43", "next_site_eV": 2.52, "neighbours_there_Å": "H 1.69, H 1.78, H 1.80, H 1.94, H 2.06, H 2.36, H 2.40", "guest_moves_Å": 1.4, "film's_largest_move_Å": 0.9, "lesser_sites_passed": 1}], "film's_bonds_changed_at_the_end": {"broken": {"Si–C": 1, "Si–H": 1}, "made": {"Si–C": 2}}, "lasting_change_in_the_film_eV": 2.52}}, "cell 2": {"search": "10 paths that a learned potential proposed, 536 pulls (136 of them drawing together atoms of the film that had lost a bond) and 17 bands met 315 sites and 64 converged saddles, in 26,739 force calls, of which the last 7,425 gained little or nothing.", "barrier_eV": {"r²SCAN": 3.35, "r²SCAN+rVV10": 3.29, "PBEsol": 3.14, "HSE06": 3.47, "DD-PBE0": 3.46}, "r²SCAN": {"lowest_site": {"film's_bonds_changed": {"broken": {"Si–C": 3}, "made": {"Si–Si": 1, "Si–C": 1}}, "neighbours_Å": "H 1.79, H 1.88, C 2.04, C 2.18, C 2.88", "cell's_moment_μB": 3.0, "guest's_Hirshfeld_moment_μB": 2.38, "highest_filled_level": {"over_the_film's_valence_edge_eV": 0.96, "share_on_the_guest": 0.62}, "lowest_empty_level": {"over_the_film's_valence_edge_eV": 2.46, "share_on_the_guest": 0.36}, "film's_strain_energy_eV": 2.15, "atoms_within_3.6_Å_of_the_guest_xyz": "H -0.44 0.34 1.70; H -1.48 -1.15 0.04; C 1.25 1.57 -0.34; C 1.45 -1.34 0.93; Si 0.37 -0.86 2.36; Si -0.89 -2.17 -0.98; C -0.85 -1.04 -2.55; Si 2.23 0.74 -1.71; H -2.43 1.50 0.66; Si 1.25 -2.75 -0.27; Si 0.12 2.80 -1.25; H -0.27 2.39 2.01; H -1.89 -1.44 2.11; Si 2.08 2.17 1.26; H -2.95 0.22 -1.39; Si 3.14 -0.64 0.85; Si 0.89 -0.48 -3.17; Si -2.08 0.50 -2.56; C -1.14 -1.92 2.73"}, "highest_top": {"distance_from_the_lowest_site_Å": 9.2, "film's_bonds_changed_since_then": {"broken": {"Si–Si": 1, "Si–C": 1}, "made": {"Si–C": 3}}, "neighbours_Å": "H 1.80, H 1.83, H 1.88, H 2.34, C 2.81", "cell's_moment_μB": 3.0, "guest's_Hirshfeld_moment_μB": 3.2, "lowest_empty_level": {"over_the_film's_valence_edge_eV": 2.55, "share_on_the_guest": 0.34}, "film's_strain_energy_eV": 1.66, "atoms_within_3.6_Å_of_the_guest_xyz": "H 1.36 -1.07 -0.48; H -0.48 1.73 0.33; H -0.61 0.17 -1.77; H 1.80 1.19 0.92; Si 1.98 -1.34 0.92; H -2.60 0.46 -0.37; C 2.10 0.40 1.62; H 1.06 -0.25 -2.48; Si -1.54 -1.00 -2.11; C -2.22 -1.65 -0.51; Si -1.44 2.52 -0.59; H 1.54 0.56 2.55; H 0.19 2.07 -2.42; H 1.28 -2.44 -1.63; H -2.22 0.43 2.31; Si -0.63 -3.17 0.57; C 0.95 -2.65 1.73; C -3.05 1.44 -0.60; H -0.67 -2.07 -2.65"}, "hops": [{"top_eV": 3.23, "top_is": "the highest point of a pull or a band, as no saddle converged", "neighbours_at_the_top_Å": "H 1.76, H 1.91, C 1.98, Si 2.21, H 2.26, C 2.36", "next_site_eV": 2.16, "neighbours_there_Å": "H 1.78, H 2.02, C 2.03, H 2.11, Si 2.39, Si 2.53", "guest_moves_Å": 1.6, "film's_largest_move_Å": 1.7, "lesser_sites_passed": 1}, {"top_eV": 2.86, "neighbours_at_the_top_Å": "H 1.73, H 1.98, H 2.07, C 2.12, H 2.40, Si 2.49", "next_site_eV": 2.17, "neighbours_there_Å": "H 1.68, H 1.81, H 1.92, H 2.40, Si 2.51", "guest_moves_Å": 3.2, "film's_largest_move_Å": 1.9, "lesser_sites_passed": 5}, {"top_eV": 3.11, "neighbours_at_the_top_Å": "H 1.72, H 1.74, H 1.75, H 2.11, C 2.35", "next_site_eV": 1.87, "neighbours_there_Å": "H 1.70, H 1.80, H 1.84, H 1.92, C 2.24, H 2.41", "guest_moves_Å": 2.7, "film's_largest_move_Å": 2.9, "lesser_sites_passed": 2}, {"top_eV": 3.06, "neighbours_at_the_top_Å": "H 1.62, H 1.86, H 1.92, H 2.00, H 2.16", "next_site_eV": 1.54, "neighbours_there_Å": "H 2.01, H 2.08, H 2.09, C 2.12, H 2.40, Si 2.57, Si 2.97", "guest_moves_Å": 2.8, "film's_largest_move_Å": 2.9, "lesser_sites_passed": 5}, {"top_eV": 2.75, "neighbours_at_the_top_Å": "H 1.83, H 2.09, H 2.13, Si 2.36, C 2.41", "next_site_eV": 1.78, "neighbours_there_Å": "H 1.80, H 1.93, C 2.21, Si 2.33, H 2.40, C 2.44", "guest_moves_Å": 3.2, "film's_largest_move_Å": 2.9, "lesser_sites_passed": 4}, {"top_eV": 3.35, "neighbours_at_the_top_Å": "H 1.80, H 1.83, H 1.88, H 2.34, C 2.81", "next_site_eV": 2.67, "neighbours_there_Å": "H 1.68, H 1.93, H 1.95, H 2.33, Si 2.48", "guest_moves_Å": 3.2, "film's_largest_move_Å": 2.1, "lesser_sites_passed": 3}], "film's_bonds_changed_at_the_end": {"broken": {"Si–H": 1, "Si–Si": 1, "Si–C": 1}, "made": {"Si–C": 3}}, "lasting_change_in_the_film_eV": -1.42}}, "cell 3": {"search": "7 paths that a learned potential proposed, 280 pulls (44 of them drawing together atoms of the film that had lost a bond) and 21 bands met 198 sites and 43 converged saddles, in 17,018 force calls, of which the last 4,024 gained little or nothing.", "barrier_eV": {"r²SCAN": 2.72, "r²SCAN+rVV10": 2.69, "PBEsol": 2.39, "HSE06": 2.73, "DD-PBE0": 2.74}, "r²SCAN": {"lowest_site": {"film's_bonds_changed": {"broken": {"Si–C": 2}, "made": {"Si–Si": 1}}, "neighbours_Å": "H 1.95, C 2.07, C 2.11, H 2.27", "cell's_moment_μB": 3.0, "guest's_Hirshfeld_moment_μB": 2.64, "highest_filled_level": {"over_the_film's_valence_edge_eV": 0.84, "share_on_the_guest": 0.79}, "lowest_empty_level": {"over_the_film's_valence_edge_eV": 2.36, "share_on_the_guest": 0.62}, "film's_strain_energy_eV": 3.16, "atoms_within_3.6_Å_of_the_guest_xyz": "H 1.66 1.00 -0.13; C -0.58 -0.97 1.73; C -0.61 1.95 0.52; H 0.39 -1.77 -1.37; H -1.67 -0.99 1.51; Si 1.14 2.22 0.74; H 2.40 -0.64 0.93; H -0.24 -2.01 1.75; H -1.86 0.59 -2.16; H 2.36 -0.79 -1.59; H 0.96 1.97 -2.10; Si -1.19 2.68 -1.07; H -3.08 0.78 1.04; C -2.42 1.48 -1.86; Si -0.31 -0.23 3.40; Si -1.62 2.40 1.96; C 0.18 2.70 -2.35"}, "highest_top": {"distance_from_the_lowest_site_Å": 1.6, "film's_bonds_changed_since_then": {"broken": {"Si–Si": 1}, "made": {"Si–C": 1}}, "neighbours_Å": "H 1.83, H 1.93, C 2.31, Si 2.57", "cell's_moment_μB": 3.0, "guest's_Hirshfeld_moment_μB": 3.17, "highest_filled_level": {"over_the_film's_valence_edge_eV": 1.54, "share_on_the_guest": 0.73}, "film's_strain_energy_eV": 1.89, "atoms_within_3.6_Å_of_the_guest_xyz": "H 1.38 0.00 1.20; H 0.14 1.09 -1.58; C -0.94 1.29 1.66; C -0.56 1.92 -1.34; Si 0.43 0.38 2.38; H 1.81 -1.76 -0.30; H -2.42 -0.29 -0.78; Si -1.73 1.89 0.14; H 0.54 -0.92 -2.38; H -0.16 -2.68 -0.14; H -1.27 -1.36 2.18; C -2.98 0.62 -0.54; C -0.38 -1.30 2.81; H -1.26 1.84 -2.19; C -0.12 -1.73 -2.72; H -1.13 -1.32 -2.85; H 2.29 -1.34 2.18; H 0.24 -2.18 2.65; Si -0.18 -3.24 -1.54; C 2.80 -2.20 -0.45"}, "hops": [{"top_eV": 2.72, "neighbours_at_the_top_Å": "H 1.83, H 1.93, C 2.31, Si 2.57", "next_site_eV": 1.13, "neighbours_there_Å": "H 1.80, C 2.11, C 2.14, Si 2.39, Si 2.51", "guest_moves_Å": 2.7, "film's_largest_move_Å": 1.3, "lesser_sites_passed": 1}, {"top_eV": 2.42, "neighbours_at_the_top_Å": "H 1.96, C 2.10, C 2.15, Si 2.20, Si 2.31, C 2.40, Si 2.40", "next_site_eV": 0.1, "neighbours_there_Å": "C 2.10, C 2.13, C 2.31, Si 2.33, C 2.34, Si 2.55", "guest_moves_Å": 3.0, "film's_largest_move_Å": 1.3}, {"top_eV": 2.44, "neighbours_at_the_top_Å": "H 1.69, H 1.92, H 2.08, C 2.27, H 2.34, Si 2.43, Si 2.47", "next_site_eV": 1.24, "neighbours_there_Å": "H 1.83, H 1.85, H 1.96, C 2.13, Si 2.47, C 2.56, Si 2.70", "guest_moves_Å": 2.7, "film's_largest_move_Å": 2.1, "lesser_sites_passed": 1}, {"top_eV": 2.23, "neighbours_at_the_top_Å": "H 1.70, H 1.81, H 1.88, Si 2.46, C 2.49, Si 2.61", "next_site_eV": 1.02, "neighbours_there_Å": "H 1.80, H 1.95, H 2.10, H 2.17, C 2.22, Si 2.48, C 2.57", "guest_moves_Å": 0.2, "film's_largest_move_Å": 2.2}, {"top_eV": 2.29, "neighbours_at_the_top_Å": "H 1.70, H 1.83, H 1.99, C 2.00, C 2.08", "next_site_eV": 0.75, "neighbours_there_Å": "H 1.73, H 1.96, H 2.10, H 2.13, C 2.19, H 2.20", "guest_moves_Å": 2.1, "film's_largest_move_Å": 2.1, "lesser_sites_passed": 1}, {"top_eV": 1.75, "neighbours_at_the_top_Å": "H 1.74, H 1.80, H 1.84, C 2.18, Si 2.59, C 2.82", "next_site_eV": 1.43, "neighbours_there_Å": "H 1.71, H 1.78, H 1.90, C 2.32, C 2.47, Si 2.52, C 2.67", "guest_moves_Å": 2.4, "film's_largest_move_Å": 1.9, "lesser_sites_passed": 1}], "film's_bonds_changed_at_the_end": {"broken": {"Si–Si": 1, "Si–H": 1, "C–H": 1}, "made": {"Si–C": 2, "Si–H": 1}}, "lasting_change_in_the_film_eV": 0.21}}}, "doubts": ["Some of these results are doubtful; see the notes after them."], "notes_on_the_results": {"doubts": ["In cell 1 the guest leaves the film damaged, so a lower way probably exists, which may be a collective one."]}, "run_times": ["further relaxations at one charge, in r²SCAN at the searches' cutoff, in our DFT code, 3 runs (145 atoms): 144 to 207 s each on one H100.", "a stretch of the search for hops, in r²SCAN at the searches' cutoff, in our DFT code, 9 runs (145 atoms): 4 to 4,255 s each on one H100.", "searches for saddles and their ends with a learned potential, and not DFT, 6 runs (145 atoms): 445 to 742 s each on one shared H100.", "saddles from proposed paths, in r²SCAN at the searches' cutoff, in our DFT code, 3 runs (145 atoms): 557 to 775 s each on one H100.", "bands that could complete a lower chain, in r²SCAN at the searches' cutoff, in our DFT code, 3 runs (145 atoms): 82 to 132 s each on one H100.", "single points in r²SCAN, with the search for lower states, in our DFT code, 12 runs (144 to 145 atoms): 50 to 916 s each on 8 vCPUs (AMD EPYC 9755).", "single points in r²SCAN, then r²SCAN+rVV10, then PBEsol, with the search for lower states, in our DFT code, 8 runs (145 atoms): 201 to 529 s each on 8 vCPUs (AMD EPYC 9755).", "single points in HSE06, then DD-PBE0, with the search for lower states, in our DFT code, 8 runs (145 atoms): 27 to 36 s each on one H100.", "relaxations of the film with the guest taken out, in r²SCAN at the searches' cutoff, in our DFT code, 3 runs (144 atoms): 228 to 456 s each on 4 vCPUs (AMD EPYC 9755)."]}